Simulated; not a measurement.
{"material": "amorphous SiO₂/largely crystalline HfO₂ with an oxide layer of 75% Te and 25% Ga", "family": "dipole layers between amorphous silica and largely crystalline hafnia", "design": {"dopant": "Ga", "codopant": "Te", "share": 75}, "added_cations_1e14_per_cm2": {"Ga": 1.81, "Te": 5.44}, "method": "Learned potentials made this structure. NEP89 quenched the two films, and PET-MAD relaxed them, and then, with every mass set to 25 u, melted the middle of the stack at 5000 K, held it at 3200 K for 4.5 ps, cooled it to 1400 K in 9 ps and then to 100 K, and relaxed it. r²SCAN at 500 eV (PAW, Γ point, dipole correction) then relaxed it for up to 12 steps, towards 0.12 eV/Å. Atoms tagged 0 stayed where the potentials put them, and those tagged 2 moved as one body. The undoped stacks' and crystalline oxides' values were calculated beforehand in the DFT code, with the same PAW files. A threshold shift is the vacuum step of a blank, which is the same stack with a layer of HfO₂, less this stack's.", "check_against_measurements": "This method missed its check: for six elements, differences between mean shifts were 0.32 V off, where 0.25 was allowed and predicting no change gives 0.44. That supports a large change's direction, and not its size. The other quantities are unchecked. No measured shift was compared for Ga. No measured shift was compared for Te.", "limits": "There is no silicon channel, gate metal or fixed charge, and the layer was put at the interface by hand. The potentials have no explicit long-range electrostatics. PET-MAD's energies favour large dipoles more than r²SCAN's do, so it probably exaggerates differences between layers. The slab's free faces can set its gap. The melt's height is fixed by an assumed volume for each oxide, which the added thickness mostly repeats.", "note": "This is one small glass. Its step scatters from glass to glass by 0.6 to 1.2 V, depending on the layer, so only the mean of many is a prediction. A state's shares are as the DFT code divides it among the atoms, and another division would give other shares.", "zero_of_the_shifts": "The blank only adds HfO₂ to HfO₂, which should shift nothing, yet its vacuum step lies 0.26 ± 0.05 V from that of the stack with no layer, for an unknown cause. So the zero of these shifts is unsure by about that much, and those from the blank were mostly more negative than the measured ones.", "threshold_shift_of_all_cells_V": {"mean": -0.64, "standard_error": 0.068, "cells": 127, "mean_from_the_stack_with_no_layer": -0.374}, "r2SCAN": {"vacuum_step_hafnia_less_silica_eV": -1.521, "slab_gap_eV": 3.566, "highest_filled_state_shares": {"Si": 0.0, "O": 0.92, "Hf": 0.05, "Te": 0.02, "Ga": 0.0}, "lowest_empty_state_shares": {"Si": 0.0, "O": 0.42, "Hf": 0.08, "Te": 0.49, "Ga": 0.01}, "threshold_shift_V": -0.105, "largest_force_left_eV_per_angstrom": 0.087, "dopants": {"Ga": {"effective_coordination_number": 3.95, "oxygen_bond_angstrom": 1.832, "share_of_its_oxygens_on_Si": 0.14, "share_of_its_oxygens_on_Hf": 0.57}, "Te": {"effective_coordination_number": 3.38, "oxygen_bond_angstrom": 1.926, "share_of_its_oxygens_on_Si": 0.22, "share_of_its_oxygens_on_Hf": 0.56}}, "Si_O_Si_bridges": 44, "oxygens_on_one_Si": 8, "O_O_bonds": 0}, "structure_from_the_learned_potentials": {"cell_angstrom": [10.5, 10.5, 30.0], "elements": "Si Si O O Si O O Si O Si Si Si O O O O Si Si O O O O Si O O O O O Si O Si O O O O O Si O Si O Si O O O O O O O O O Si O Si Si Si Si O Si O O O O O Si Si O O O O O O Si O O O O O O Hf O O O O O Hf O O Hf O Hf O O Hf O O O Hf Hf O Hf Hf O O Hf O O O O Hf Hf O Hf Hf Hf O O O O Hf O O O O O O O Hf O Hf Hf O O Hf O O O O Hf Hf Hf O Hf O O O O Te O Ga O O Ga Te Te Te O Te Te O O O O O O O O O", "tags": "10011110111001011101001010100101101010011100011111101000111000010011101011221221211222222111112112122221121222212121111222111111212221212121112211111111111111111111111", "positions_angstrom": [[7.207, 3.789, 12.353], [10.06, 7.42, 6.454], [2.42, 7.739, 7.592], [3.796, 8.129, 9.904], [0.307, 1.005, 14.555], [0.667, 3.432, 9.657], [6.231, 5.767, 10.093], [6.4, 3.985, 7.0], [5.855, 0.29, 10.977], [2.397, 1.406, 12.264], [8.727, 1.249, 11.876], [7.18, 6.887, 6.148], [9.618, 8.591, 7.506], [3.936, 1.035, 12.624], [2.889, 2.609, 8.516], [0.727, 9.436, 10.05], [0.546, 3.339, 11.27], [7.586, 4.977, 9.634], [6.654, 5.325, 6.058], [10.377, 4.762, 11.749], [2.307, 5.9, 5.797], [6.117, 7.909, 5.417], [5.049, 5.2, 11.077], [0.992, 3.598, 6.991], [4.12, 4.26, 10.161], [8.722, 7.001, 5.588], [9.531, 7.299, 14.521], [6.251, 1.048, 8.564], [8.091, 9.01, 7.871], [5.661, 4.235, 12.246], [3.432, 8.661, 8.443], [2.17, 0.84, 10.755], [1.466, 0.743, 13.429], [0.709, 1.144, 8.438], [7.848, 3.978, 10.891], [4.889, 4.062, 7.57], [9.774, 6.102, 11.012], [2.571, 5.163, 8.271], [4.986, 8.916, 6.042], [2.363, 8.352, 12.003], [1.59, 0.156, 9.412], [0.036, 8.813, 12.646], [0.806, 8.001, 5.55], [0.138, 6.085, 7.215], [6.625, 2.439, 6.419], [0.616, 2.518, 15.185], [8.134, 1.434, 10.336], [8.703, 6.961, 11.939], [10.084, 2.13, 11.74], [8.948, 5.848, 9.647], [3.837, 7.948, 11.504], [2.778, 10.134, 8.435], [0.916, 8.45, 11.323], [1.266, 2.675, 8.325], [3.678, 4.028, 8.637], [6.469, 0.862, 6.939], [4.254, 6.41, 11.78], [5.201, 0.006, 12.43], [7.562, 2.227, 12.728], [7.447, 4.266, 8.2], [7.717, 10.283, 6.883], [4.834, 8.659, 7.648], [3.55, 8.438, 5.355], [7.002, 0.4, 9.846], [1.484, 5.181, 7.045], [7.299, 7.582, 7.633], [1.943, 2.99, 12.069], [7.688, 9.489, 9.357], [8.501, 10.121, 11.843], [5.354, 0.035, 6.015], [4.808, 8.921, 12.329], [2.321, 7.546, 5.978], [9.324, 0.889, 13.826], [8.453, 2.924, 15.454], [3.577, 4.28, 24.593], [6.022, 7.774, 24.641], [4.965, 7.987, 17.49], [6.342, 6.022, 22.829], [7.459, 0.774, 23.109], [1.572, 3.895, 17.953], [3.621, 6.019, 22.633], [8.586, 9.234, 18.336], [2.553, 6.738, 18.496], [8.876, 9.522, 22.632], [7.46, 4.273, 23.115], [8.83, 7.774, 24.59], [3.576, 0.775, 24.584], [2.21, 7.771, 23.111], [6.017, 0.769, 24.634], [9.828, 0.265, 17.725], [6.382, 9.446, 19.504], [3.464, 2.618, 19.457], [8.475, 9.33, 20.4], [5.853, 2.357, 15.466], [8.824, 0.776, 24.585], [2.321, 7.706, 21.031], [7.409, 1.267, 14.8], [10.124, 6.022, 24.218], [3.281, 9.421, 19.214], [2.211, 4.273, 23.115], [4.875, 9.52, 24.213], [6.341, 2.524, 22.827], [1.096, 9.522, 22.831], [6.688, 9.399, 17.493], [0.251, 0.045, 15.857], [6.021, 4.269, 24.645], [0.961, 9.003, 18.271], [8.869, 2.527, 22.633], [4.873, 6.02, 24.221], [2.207, 0.774, 23.113], [3.62, 2.53, 22.634], [3.478, 6.022, 20.436], [7.462, 7.772, 23.114], [4.915, 2.626, 20.741], [1.092, 6.021, 22.824], [7.796, 0.711, 21.039], [10.238, 5.933, 19.126], [7.894, 0.097, 16.316], [8.353, 2.397, 20.113], [8.828, 4.28, 24.591], [3.624, 9.52, 22.628], [1.09, 2.522, 22.823], [1.924, 0.757, 20.976], [8.803, 1.839, 18.294], [1.915, 4.594, 20.894], [10.239, 3.353, 20.342], [1.13, 9.364, 20.343], [1.099, 1.4, 18.134], [10.123, 9.521, 24.22], [10.139, 5.3, 20.894], [0.772, 7.77, 24.64], [0.766, 0.774, 24.642], [4.872, 2.522, 24.22], [4.993, 4.648, 21.088], [0.771, 4.27, 24.641], [8.01, 4.539, 20.908], [3.58, 7.773, 24.583], [4.746, 9.403, 20.645], [10.122, 2.523, 24.218], [1.53, 2.432, 19.822], [4.923, 5.611, 18.859], [6.496, 5.949, 20.37], [6.346, 9.521, 22.821], [8.87, 6.024, 22.632], [7.554, 7.59, 21.052], [7.858, 4.726, 13.521], [9.376, 7.202, 16.395], [7.138, 7.723, 16.316], [1.09, 5.618, 17.951], [6.214, 0.113, 13.676], [10.085, 0.136, 19.874], [1.604, 2.524, 16.732], [2.718, 8.482, 17.647], [4.89, 2.129, 17.057], [9.336, 4.351, 14.731], [6.483, 2.774, 19.586], [5.9, 6.301, 17.23], [8.706, 8.542, 13.044], [5.18, 0.263, 17.186], [0.68, 6.394, 16.361], [10.144, 8.164, 20.745], [5.022, 0.722, 21.172], [3.247, 1.995, 16.153], [0.549, 7.012, 10.704], [4.982, 7.361, 20.782], [7.287, 6.355, 18.52], [8.641, 5.4, 16.225]]}, "structure_after_r2SCAN": {"cell_angstrom": [10.5, 10.5, 30.0], "elements": "Si Si O O Si O O Si O Si Si Si O O O O Si Si O O O O Si O O O O O Si O Si O O O O O Si O Si O Si O O O O O O O O O Si O Si Si Si Si O Si O O O O O Si Si O O O O O O Si O O O O O O Hf O O O O O Hf O O Hf O Hf O O Hf O O O Hf Hf O Hf Hf O O Hf O O O O Hf Hf O Hf Hf Hf O O O O Hf O O O O O O O Hf O Hf Hf O O Hf O O O O Hf Hf Hf O Hf O O O O Te O Ga O O Ga Te Te Te O Te Te O O O O O O O O O", "tags": "10011110111001011101001010100101101010011100011111101000111000010011101011221221211222222111112112122221121222212121111222111111212221212121112211111111111111111111111", "positions_angstrom": [[7.224, 3.753, 12.325], [10.06, 7.42, 6.454], [2.42, 7.739, 7.592], [3.795, 8.114, 9.897], [0.335, 0.958, 14.508], [0.679, 3.437, 9.654], [6.255, 5.765, 10.099], [6.4, 3.985, 7.0], [5.873, 0.297, 10.972], [2.42, 1.404, 12.238], [8.762, 1.22, 11.874], [7.18, 6.887, 6.148], [9.618, 8.591, 7.506], [3.956, 1.032, 12.608], [2.889, 2.609, 8.516], [0.742, 9.451, 10.071], [0.562, 3.34, 11.266], [7.605, 4.973, 9.63], [6.654, 5.325, 6.058], [10.402, 4.766, 11.736], [2.307, 5.9, 5.797], [6.117, 7.909, 5.417], [5.069, 5.192, 11.072], [0.992, 3.598, 6.991], [4.13, 4.265, 10.155], [8.722, 7.001, 5.588], [9.545, 7.336, 14.528], [6.251, 1.048, 8.564], [8.091, 9.01, 7.871], [5.682, 4.218, 12.231], [3.432, 8.661, 8.443], [2.206, 0.858, 10.725], [1.484, 0.702, 13.372], [0.709, 1.144, 8.438], [7.868, 3.956, 10.87], [4.889, 4.062, 7.57], [9.796, 6.099, 10.996], [2.571, 5.163, 8.271], [4.986, 8.916, 6.042], [2.377, 8.334, 12.005], [1.593, 0.16, 9.41], [0.039, 8.776, 12.651], [0.806, 8.001, 5.55], [0.138, 6.085, 7.215], [6.625, 2.439, 6.419], [0.655, 2.453, 15.152], [8.166, 1.415, 10.326], [8.714, 6.95, 11.914], [10.099, 2.137, 11.736], [8.968, 5.837, 9.631], [3.847, 7.937, 11.495], [2.778, 10.134, 8.435], [0.926, 8.446, 11.331], [1.266, 2.675, 8.325], [3.678, 4.028, 8.637], [6.469, 0.862, 6.939], [4.276, 6.402, 11.78], [5.214, -0.001, 12.416], [7.573, 2.195, 12.703], [7.447, 4.266, 8.2], [7.717, 10.283, 6.883], [4.834, 8.659, 7.648], [3.55, 8.438, 5.355], [7.017, 0.4, 9.842], [1.484, 5.181, 7.045], [7.299, 7.582, 7.633], [1.962, 2.988, 12.059], [7.684, 9.482, 9.354], [8.54, 10.091, 11.818], [5.354, 0.035, 6.015], [4.819, 8.917, 12.307], [2.321, 7.546, 5.978], [9.347, 0.861, 13.777], [8.491, 2.873, 15.435], [3.602, 4.134, 24.522], [6.047, 7.628, 24.57], [4.973, 7.943, 17.483], [6.367, 5.877, 22.758], [7.484, 0.629, 23.038], [1.644, 3.805, 17.915], [3.646, 5.873, 22.562], [8.606, 9.155, 18.266], [2.579, 6.649, 18.374], [8.901, 9.376, 22.561], [7.484, 4.128, 23.044], [8.855, 7.629, 24.519], [3.601, 0.629, 24.513], [2.236, 7.626, 23.04], [6.042, 0.624, 24.563], [9.875, 0.175, 17.662], [6.412, 9.315, 19.471], [3.52, 2.449, 19.392], [8.509, 9.197, 20.331], [5.886, 2.308, 15.443], [8.849, 0.631, 24.514], [2.344, 7.562, 20.953], [7.434, 1.223, 14.779], [10.149, 5.876, 24.147], [3.305, 9.314, 19.162], [2.236, 4.128, 23.044], [4.9, 9.374, 24.142], [6.366, 2.379, 22.756], [1.121, 9.377, 22.76], [6.711, 9.359, 17.457], [0.272, -0.031, 15.787], [6.046, 4.124, 24.574], [0.993, 8.893, 18.191], [8.894, 2.382, 22.562], [4.898, 5.875, 24.15], [2.232, 0.628, 23.042], [3.645, 2.384, 22.563], [3.508, 5.9, 20.355], [7.487, 7.626, 23.044], [4.956, 2.484, 20.691], [1.116, 5.876, 22.753], [7.844, 0.58, 20.972], [10.276, 5.808, 19.066], [7.93, 0.029, 16.258], [8.392, 2.277, 20.058], [8.853, 4.134, 24.52], [3.648, 9.374, 22.557], [1.115, 2.377, 22.752], [1.95, 0.63, 20.912], [8.865, 1.745, 18.245], [1.961, 4.452, 20.822], [10.277, 3.233, 20.283], [1.159, 9.235, 20.276], [1.137, 1.306, 18.082], [10.148, 9.376, 24.149], [10.161, 5.177, 20.825], [0.797, 7.624, 24.57], [0.792, 0.628, 24.571], [4.898, 2.377, 24.149], [5.026, 4.52, 20.998], [0.796, 4.124, 24.57], [8.036, 4.413, 20.822], [3.605, 7.627, 24.512], [4.777, 9.281, 20.596], [10.146, 2.377, 24.147], [1.583, 2.326, 19.772], [4.948, 5.531, 18.776], [6.52, 5.83, 20.29], [6.372, 9.375, 22.75], [8.895, 5.879, 22.561], [7.59, 7.446, 20.982], [7.888, 4.673, 13.493], [9.352, 7.119, 16.376], [7.128, 7.693, 16.275], [1.113, 5.513, 17.873], [6.227, 0.086, 13.661], [10.125, -0.007, 19.811], [1.656, 2.435, 16.686], [2.758, 8.413, 17.582], [4.928, 2.119, 17.032], [9.33, 4.313, 14.716], [6.516, 2.62, 19.533], [5.891, 6.263, 17.161], [8.71, 8.519, 13.028], [5.252, 0.274, 17.207], [0.584, 6.198, 16.281], [10.176, 8.032, 20.682], [5.072, 0.584, 21.168], [3.306, 1.911, 16.132], [0.561, 7.018, 10.685], [5.009, 7.233, 20.75], [7.285, 6.295, 18.438], [8.528, 5.375, 16.115]]}, "run_times": ["melt and quench of 2 cells with the learned potential PET-MAD, 64 runs (167 atoms): 2,304 to 5,700 s each on 4 vCPUs (AMD EPYC, Intel Xeon).", "r²SCAN relaxation, 128 runs (167 atoms): 124 to 1,288 s each on 16 vCPUs (AMD EPYC, Intel Xeon).", "HSE06 single point, 3 runs (167 atoms): 437 to 602 s each on 16 vCPUs (AMD EPYC)."]}